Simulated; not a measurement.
{"formula": "LiTl2VCl5", "space_group": "Cmc2_1", "property": "magnetic ground state among collinear orders", "method": {"name": "r²SCAN+U+rVV10 (U = 1 eV on V)", "program": "dft", "known_error": "On oxides and halides with a U in our tests, it told rightly whether a magnet has a net moment or is an antiferromagnet in 158 of 184, missed measured ordered moments by 0.3 μB on average, and gave an order to 10 of 11 that really have none. Its competing phases and elements may have used any of our builds. Put on one zero, their energies agreed within 0.13 meV per atom in nine of ten, but about one magnetic run in fifty ended in another state."}, "notes": ["The moments are spins alone, and a site's is that within a sphere whose radius is about 0.4 of its atom's shortest bond.", "The values with spin–orbit coupling rest on a further run, with no atom moved and the spins started along c. All the others leave it out.", "In our tests on five chlorides and bromides, the gap in r²SCAN with a U was up to 1.5 eV too narrow.", "With spin–orbit coupling a gap in r²SCAN+U+rVV10 is usually too narrow, so it needn't be nearer the real one than the gap without."], "caution": "Some of these results are doubtful; see the notes after them.", "structure": {"cell": {"a": 3.844, "b": 17.949, "c": 13.058}, "sites": [["Li", "4a", 0, 0.0613, 0], ["Tl", "4a", 0, 0.3678, 0.1427], ["Tl", "4a", 0, 0.3961, 0.7718], ["V", "4a", 0, 0.2919, 0.4297], ["Cl", "4a", 0, -0.0004, 0.1521], ["Cl", "4a", 0, 0.1546, 0.4524], ["Cl", "4a", 0, 0.1907, 0.0573], ["Cl", "4a", 0, 0.2205, 0.8054], ["Cl", "4a", 0, 0.4321, 0.4]], "relaxed_in": "r²SCAN+U+rVV10 (U = 1 eV on V)", "starting_structure": "a calculated one from the Alexandria database"}, "values": {"magnetic_order": "ferromagnetic", "kind_of_order_is_decided_in_this_method": false, "net_moment_μB_per_formula_unit": 3.0, "magnetisation_T": 0.16, "site_moments_μB": {"V": 2.5}, "with_spin_orbit": {"sizes_of_spin_moments_μB": {"V": 2.5}, "net_spin_moment_μB_per_formula_unit": 3.0}, "without_it_on_the_same_k_points": {"sizes_of_spin_moments_μB": {"V": 2.5}, "net_spin_moment_μB_per_formula_unit": 3.0}, "list_of_orders": [{"order": "spins opposed in none of the V–V pairs at 3.84 Å, all at 6.97 Å and all at 9.18 Å", "energy_meV_per_magnetic_atom": -0.1}, {"order": "spins opposed in none of the V–V pairs at 3.84 Å, all at 6.97 Å and none at 9.18 Å", "energy_meV_per_magnetic_atom": -0.1}, {"order": "spins opposed in none of the V–V pairs at 3.84 Å, half at 6.97 Å and all at 9.18 Å", "energy_meV_per_magnetic_atom": -0.1}, {"order": "spins opposed in none of the V–V pairs at 3.84 Å, half at 6.97 Å and none at 9.18 Å", "energy_meV_per_magnetic_atom": 0.0}, {"order": "parallel spins", "energy_meV_per_magnetic_atom": 0}, {"order": "spins opposed in all of the V–V pairs at 3.84 Å, half at 6.97 Å and half at 9.18 Å", "energy_meV_per_magnetic_atom": 4.2}]}, "ground_state": {"method": "r²SCAN+U+rVV10", "program": "dft", "energy_above_hull_meV_per_atom": 30}, "notes_on_the_results": {"notes": ["By their coarse meshes of k-points, the list's energies can be several meV off.", "The magnetic order is undecided, since the lowest states are too close to rank with confidence. One of them has opposed spins and no net moment, and the values are for another.", "No state is clearly lower than this one, of those found from nine collinear starts. The list's distances and energies, per V, are from rougher runs with fewer k-points, on the structure relaxed from parallel spins. With the two compared states relaxed and with the full k-points, the lowest of them lies 0.1 meV per V below this state, which is too little to count. The gap depends on the order: in r²SCAN+U+rVV10 and on the same k-points, another state, with opposed spins and no net moment, has a gap that is 0.05 eV wider. In the rougher runs, an opposed order at +1.9 meV per V has a gap in r²SCAN+U+rVV10 that is 0.11 eV wider than parallel spins'. The list leaves out further states, from 0.0 up."]}}